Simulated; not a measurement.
{"formula": "Tl2U3WO12", "space_group": "P-1", "property": "orbital make-up of the electronic states", "method": {"name": "r²SCAN+U (U = 1 eV on uranium and 3 eV on W), with Löwdin's projections of the states", "program": "dft", "known_error": "We haven't tested it with a U on an f shell, and without a U another choice of orbitals often changes a share by 10 to 60% of itself, and typically moves a centre by 0.1 eV, or by 0.3 for an early metal's d and 0.7 for a metal's p."}, "notes": ["The DFT code projects the states on free atoms' orbitals, made orthogonal by Löwdin's method, and our own script averages over energy, so counts and shares are approximate.", "A shell's centre is the mean energy of the middle 80% of its filled states, over all its element's atoms, and its marks are the means around their 10% and 90% points. Its count includes its share of the bonds, so a formally empty shell has one too.", "What a shell has below the lowest energy that is counted, as in the 2s bands of N, O and F, is left out, so its count can be short.", "Energies are from the valence-band top, and states are counted down to −12 eV, or −17 for Tl 6s. A shell may have gaps between its marks, so its centre is a mean and needn't be a level. Weight in a distant band can pull a mark far out, and the centre too.", "The U lowers the filled states of the shell that it acts on and raises the empty ones, so these figures depend on its size.", "In reality the 5f states of U are much changed by spin–orbit coupling and by correlation, which are left out, so their figures are only a rough guide.", "The shares of the highest filled and the lowest empty state are means over any states that are degenerate with them. Those within 0.3 eV can differ, since a flatter band nearby can outweigh that state.", "The rest of the states lies in shells that aren't named, such as most elements' outer s, or in no orbital, as between the atoms. Most metals' empty p shells aren't projected on, so their neighbours' counts and shares take in part of that weight.", "The d shell of U is wide enough to take in part of the neighbours' states, so its weight in the filled states can be too high.", "These states are calculated without spin–orbit coupling, which would split Tl 6p and W 5d.", "The remaining notes are on the crystal's structure and ground state.", "The ground state's moments on uranium are the spins alone, without the orbital moments that spin–orbit coupling brings. The real moments on uranium, and their order, may be quite different, or they may vanish.", "In our tests on UO₂, CeO₂ and CeF₃, the gap in r²SCAN+U was about 1 to 3 eV too narrow (against the measured gaps in Chen and Kaltsoyannis, J. Phys. Chem. C 126, 11426, 2022; Lukens et al., Chemical Science, 2023; and Itoh et al., Journal of Luminescence, 2009).", "With spin–orbit coupling a gap in r²SCAN+U is usually too narrow, so it needn't be nearer the real one than the gap without.", "r²SCAN+U can choose the wrong magnetic order, or give one to a crystal that really has none.", "With a U, an order of the d orbitals can distort a crystal far more than it really does."], "caution": "The crystal's structure or ground state is in some doubt; see the notes after the results.", "values": {"filled_shells": {"Tl 6s": {"electrons_per_atom": 1.9, "centre_eV": -3.79, "lower_mark_eV": -5.7, "upper_mark_eV": -1.9}, "Tl 6p": {"electrons_per_atom": 0.4, "centre_eV": -3.12, "lower_mark_eV": -5.1, "upper_mark_eV": -1.5}, "U 6d": {"electrons_per_atom": 1.6, "centre_eV": -4.01, "lower_mark_eV": -5.6, "upper_mark_eV": -2.4}, "U 5f": {"electrons_per_atom": 2.5, "centre_eV": -1.95, "lower_mark_eV": -3.9, "upper_mark_eV": 0.0}, "W 5d": {"electrons_per_atom": 2.9, "centre_eV": -5.0, "lower_mark_eV": -6.1, "upper_mark_eV": -3.3}, "O 2p": {"electrons_per_atom": 4.6, "centre_eV": -2.94, "lower_mark_eV": -5.1, "upper_mark_eV": -1.4}}, "shares_within_0.3_eV_of_the_valence_band_top_percent": {"U 5f": 99, "O 2p": 1}, "shares_within_0.3_eV_of_the_conduction_band_bottom_percent": {"U 5f": 93, "W 5d": 4, "O 2p": 2, "U 6d": 1, "the rest": 1}, "shares_of_the_highest_filled_state_percent": {"U 5f": 98, "O 2p": 1}, "shares_of_the_lowest_empty_state_percent": {"U 5f": 97, "W 5d": 1, "Tl 6p": 1, "O 2p": 1}}, "structure": {"cell": {"a": 7.716, "b": 7.734, "c": 7.744, "alpha": 61.52, "beta": 61.14, "gamma": 62.12}, "sites": [["Tl", "2i", 0.1847, 0.6953, 0.4644], ["U", "1a", 0, 0, 0], ["U", "1e", 0.5, 0.5, 0], ["U", "1f", 0.5, 0, 0.5], ["W", "1d", 0.5, 0, 0], ["O", "2i", 0.1777, 0.0623, 0.6807], ["O", "2i", 0.1974, 0.675, 0.0765], ["O", "2i", 0.2117, 0.0476, 0.0655], ["O", "2i", 0.4431, 0.9404, 0.2898], ["O", "2i", 0.446, 0.3242, 0.3112], ["O", "2i", 0.4492, 0.2857, 0.9406]], "relaxed_in": "r²SCAN+U (U = 1 eV on uranium and 3 eV on W)", "starting_structure": "a calculated one from the Alexandria database"}, "ground_state": {"method": "r²SCAN+U", "program": "dft", "energy_above_hull_meV_per_atom": 49, "magnetic_order": "antiferromagnetic"}, "notes_on_the_results": {"notes": ["The remaining notes are on the crystal's structure and ground state.", "The crystal's relaxation began in space group R-3m with 18 atoms in the primitive cell, and didn't keep that symmetry.", "The electrons with a U may settle in several states, and this is the lowest that a search found in this cell.", "The ground state's band edges weren't searched for again with spin–orbit coupling, so its gap with that may be too wide."]}, "run_times": {"this_property": ["r²SCAN+U single point with density of states (36 atoms, 48 k-points, 360-point k-mesh for the density of states, spin-polarised): 11 min on 16 vCPUs (Intel Xeon)."]}}